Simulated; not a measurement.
{"formula": "Sc6Fe2Rh", "space_group": "Immm", "property": "orbital make-up of the electronic states", "method": {"name": "r²SCAN, with Löwdin's projections of the states", "program": "our DFT code", "known_error": "In our tests on 61 crystals, our DFT code and VASP agreed within 0.05 eV on a centre and 1 point on a share nine times in ten, but another choice of orbitals often changes a share by 10 to 60% of itself, and typically moves a centre by 0.1 eV, or by 0.3 for an early metal's d and 0.7 for a metal's p."}, "notes": ["Our DFT code projects the states on free atoms' orbitals, made orthogonal by Löwdin's method, and our own script averages over energy, so counts and shares are approximate.", "A shell's centre is the mean energy of the middle 80% of its filled states, over all its element's atoms, and its marks are the means around their 10% and 90% points. Its count includes its share of the bonds, so a formally empty shell has one too.", "Energies are from the Fermi level, and states are counted down to −12 eV, or −17 for Sc 3d. A shell may have gaps between its marks, so its centre is a mean and needn't be a level. Weight in a distant band can pull a mark far out, and the centre too.", "Densities of states are of both spins, and are converged to about 5%, except beside narrow peaks and in dips. Those at the Fermi level are averaged over about 0.1 eV, so beside a steep edge they take in its tail.", "The rest of the states lies in shells that aren't named, such as most elements' outer s, or in no orbital, as between the atoms. Most metals' empty p shells aren't projected on, so their neighbours' counts and shares take in part of that weight.", "The d shell of Sc is wide enough to take in part of the neighbours' states, so its weight in the filled states and at the Fermi level can be too high.", "The remaining notes are on the crystal's structure and ground state.", "r²SCAN puts the magnetic metals Cr, Fe and Co too low in energy beside many of their compounds, so one that has been made can seem unstable, most of all where that element is among its competing phases.", "r²SCAN can give a metal moments that are too large, or that the real one lacks, and can choose the wrong order."], "caution": "The crystal's structure or ground state is in some doubt; see the notes after the results.", "structure": {"cell": {"a": 8.694, "b": 8.73, "c": 9.222}, "sites": [["Sc", "8l", 0, 0.1767, 0.2061], ["Sc", "8m", 0.3237, 0, 0.2585], ["Sc", "8n", 0.3085, 0.2653, 0], ["Fe", "4e", 0.1333, 0, 0], ["Fe", "4g", 0, 0.3791, 0], ["Rh", "2b", 0, 0.5, 0.5], ["Rh", "2c", 0.5, 0.5, 0]], "relaxed_in": "r²SCAN", "starting_structure": "a calculated one from the Alexandria database"}, "values": {"filled_shells": {"Sc 3d": {"electrons_per_atom": 1.9, "centre_eV": -1.52, "lower_mark_eV": -3.2, "upper_mark_eV": -0.3}, "Fe 3d": {"electrons_per_atom": 6.9, "centre_eV": -2.34, "lower_mark_eV": -3.7, "upper_mark_eV": -0.9}, "Rh 4d": {"electrons_per_atom": 8.4, "centre_eV": -2.76, "lower_mark_eV": -3.4, "upper_mark_eV": -1.9}}, "states_at_the_fermi_level_per_eV_per_atom": 0.85, "mean_states_per_eV_per_atom_in_ranges_from_the_fermi_level": {"−1.5 to 0 eV": 0.86, "−0.3 to 0 eV": 0.66, "0 to 0.3 eV": 0.97, "0 to 1.5 eV": 1.21}, "shares_at_the_fermi_level_percent": {"Sc 3d": 63, "Fe 3d": 16, "Rh 4d": 2, "the rest": 19}, "states_at_the_fermi_level_per_eV_per_atom_of_its_element": {"Sc 3d": 0.8, "Fe 3d": 0.62, "Rh 4d": 0.15}}, "ground_state": {"method": "r²SCAN", "program": "our DFT code", "energy_above_hull_meV_per_atom": 85, "magnetic_order": "antiferromagnetic"}, "notes_on_the_results": {"notes": ["Within 1.5 eV of the Fermi level the density of states, per eV and atom and averaged over about 0.1 eV, is highest (1.90) at the upper end of that range. Within 1.5 eV of the Fermi level it is lowest (0.63) at −0.20 eV.", "The remaining notes are on the crystal's structure and ground state.", "In its magnetic order, a distortion strains the crystal by up to 0.7% and shifts atoms by up to 0.03 Å, which is averaged out in the structure that is given."]}, "run_times": {"this_property": ["Our DFT code, r²SCAN single point with density of states (36 atoms, 75 k-points, 486-point k-mesh for the density of states, spin-polarised): 15 min on 16 vCPUs (Intel Xeon)."]}}